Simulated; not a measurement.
{"formula": "K2ScU3O11", "space_group": "C2/c", "property": "orbital make-up of the electronic states", "method": {"name": "r²SCAN+U (U = 1 eV on uranium), with Löwdin's projections of the states", "program": "dft", "known_error": "We haven't tested it with a U on an f shell, and without a U another choice of orbitals often changes a share by 10 to 60% of itself, and typically moves a centre by 0.1 eV, or by 0.3 for an early metal's d and 0.7 for a metal's p."}, "notes": ["The DFT code projects the states on free atoms' orbitals, made orthogonal by Löwdin's method, and our own script averages over energy, so counts and shares are approximate.", "A shell's centre is the mean energy of the middle 80% of its filled states, over all its element's atoms, and its marks are the means around their 10% and 90% points. Its count includes its share of the bonds, so a formally empty shell has one too.", "What a shell has below the lowest energy that is counted, as in the 2s bands of N, O and F, is left out, so its count can be short.", "Energies are from the valence-band top, and states are counted down to −12 eV, or −17 for K 3p. A shell may have gaps between its marks, so its centre is a mean and needn't be a level. Weight in a distant band can pull a mark far out, and the centre too.", "The U lowers the filled states of the shell that it acts on and raises the empty ones, so these figures depend on its size.", "In reality the 5f states of U are much changed by spin–orbit coupling and by correlation, which are left out, so their figures are only a rough guide.", "The shares of the highest filled and the lowest empty state are means over any states that are degenerate with them. Those within 0.3 eV can differ, since a flatter band nearby can outweigh that state.", "The rest of the states lies in shells that aren't named, such as most elements' outer s, or in no orbital, as between the atoms. Most metals' empty p shells aren't projected on, so their neighbours' counts and shares take in part of that weight.", "The d shells of Sc and U are wide enough to take in part of the neighbours' states, so their weight in the filled states can be too high.", "The remaining notes are on the crystal's structure and ground state.", "The ground state's moments on uranium are the spins alone, without the orbital moments that spin–orbit coupling brings. The real moments on uranium, and their order, may be quite different, or they may vanish.", "In our tests on UO₂, CeO₂ and CeF₃, the gap in r²SCAN+U was about 1 to 3 eV too narrow (against the measured gaps in Chen and Kaltsoyannis, J. Phys. Chem. C 126, 11426, 2022; Lukens et al., Chemical Science, 2023; and Itoh et al., Journal of Luminescence, 2009).", "With spin–orbit coupling a gap in r²SCAN+U is usually too narrow, so it needn't be nearer the real one than the gap without.", "r²SCAN+U can choose the wrong magnetic order, or give one to a crystal that really has none.", "With a U, an order of the f orbitals can distort a crystal far more than it really does."], "caution": "The crystal's structure or ground state is in some doubt; see the notes after the results.", "structure": {"cell": {"a": 11.875, "b": 6.779, "c": 13.032, "beta": 107.77}, "sites": [["K", "8f", 0.0769, 0.2462, 0.4863], ["Sc", "4c", 0.25, 0.25, 0], ["U", "4e", 0, 0.8842, 0.25], ["U", "8f", 0.1818, 0.4309, 0.2493], ["O", "4e", 0, 0.4973, 0.25], ["O", "8f", 0.0877, 0.1324, 0.9087], ["O", "8f", 0.1278, 0.1286, 0.2466], ["O", "8f", 0.1556, 0.2535, 0.7119], ["O", "8f", 0.1558, 0.3969, 0.0952], ["O", "8f", 0.2255, 0.4852, 0.4034]], "relaxed_in": "r²SCAN+U (U = 1 eV on uranium)", "starting_structure": "a guess, made by putting other elements into another crystal's structure, and relaxing or resizing it with learned potentials"}, "values": {"filled_shells": {"K 3p": {"electrons_per_atom": 6.0, "centre_eV": -12.78, "lower_mark_eV": -12.8, "upper_mark_eV": -12.7}, "Sc 3d": {"electrons_per_atom": 1.1, "centre_eV": -3.98, "lower_mark_eV": -5.1, "upper_mark_eV": -2.3}, "U 6d": {"electrons_per_atom": 1.6, "centre_eV": -4.55, "lower_mark_eV": -5.6, "upper_mark_eV": -3.0}, "U 5f": {"electrons_per_atom": 2.4, "centre_eV": -2.86, "lower_mark_eV": -4.4, "upper_mark_eV": -0.5}, "O 2p": {"electrons_per_atom": 4.6, "centre_eV": -3.42, "lower_mark_eV": -5.1, "upper_mark_eV": -1.8}}, "shares_within_0.3_eV_of_the_valence_band_top_percent": {"U 5f": 95, "O 2p": 4, "the rest": 1}, "shares_within_0.3_eV_of_the_conduction_band_bottom_percent": {"U 5f": 96, "O 2p": 3, "the rest": 1}, "shares_of_the_highest_filled_state_percent": {"U 5f": 93, "O 2p": 6, "the rest": 1}, "shares_of_the_lowest_empty_state_percent": {"U 5f": 98, "O 2p": 1}}, "ground_state": {"method": "r²SCAN+U", "program": "dft", "energy_above_hull_meV_per_atom": 15, "magnetic_order": "antiferromagnetic", "kind_of_order_is_decided_in_this_method": false}, "notes_on_the_results": {"notes": ["The highest energy at which K 3p holds most of the states is −12.64 eV, and the next band begins 6.70 eV above that.", "The remaining notes are on the crystal's structure and ground state.", "The crystal's relaxation began in space group R32 with 34 atoms in the primitive cell, and didn't keep that symmetry.", "The magnetic order is undecided, since the lowest states are too close to rank with confidence.", "The electrons with a U may settle in several states, and this is the lowest that a search found in this cell.", "The ground state's band edges weren't searched for again with spin–orbit coupling, so its gap with that may be too wide."]}, "run_times": {"this_property": ["r²SCAN+U single point with density of states (34 atoms, 75 k-points, 500-point k-mesh for the density of states, spin-polarised): 8.8 min on 16 vCPUs (AMD EPYC)."]}}